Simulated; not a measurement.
{"material": "amorphous SiO₂/largely crystalline HfO₂ with an oxide layer of 75% Al and 25% Te", "family": "dipole layers between amorphous silica and largely crystalline hafnia", "design": {"dopant": "Al", "codopant": "Te", "share": 25}, "added_cations_1e14_per_cm2": {"Al": 5.44, "Te": 1.81}, "method": "Learned potentials made this structure. NEP89 quenched the two films, and PET-MAD relaxed them, and then, with every mass set to 25 u, melted the middle of the stack at 5000 K, held it at 3200 K for 4.5 ps, cooled it to 1400 K in 9 ps and then to 100 K, and relaxed it. r²SCAN at 500 eV (PAW, Γ point, dipole correction) then relaxed it for up to 12 steps, towards 0.12 eV/Å. Atoms tagged 0 stayed where the potentials put them, and those tagged 2 moved as one body. The undoped stacks' and crystalline oxides' values were calculated beforehand in the DFT code, with the same PAW files. A threshold shift is the vacuum step of a blank, which is the same stack with a layer of HfO₂, less this stack's.", "check_against_measurements": "This method missed its check: for six elements, differences between mean shifts were 0.32 V off, where 0.25 was allowed and predicting no change gives 0.44. That supports a large change's direction, and not its size. The other quantities are unchecked. Measured with Al alone, in other stacks: +40 mV for each 10¹⁴/cm² (Suarez-Segovia et al., IEEE Electron Device Letters), and +0.12 V for 0.56 nm of its oxide (Zheng et al., IEEE Transactions on Electron Devices, 2022). No measured shift was compared for Te.", "limits": "There is no silicon channel, gate metal or fixed charge, and the layer was put at the interface by hand. The potentials have no explicit long-range electrostatics. PET-MAD's energies favour large dipoles more than r²SCAN's do, so it probably exaggerates differences between layers. The slab's free faces can set its gap. The melt's height is fixed by an assumed volume for each oxide, which the added thickness mostly repeats.", "note": "This is one small glass. Its step scatters from glass to glass by 0.6 to 1.2 V, depending on the layer, so only the mean of many is a prediction. A state's shares are as the DFT code divides it among the atoms, and another division would give other shares.", "zero_of_the_shifts": "The blank only adds HfO₂ to HfO₂, which should shift nothing, yet its vacuum step lies 0.26 ± 0.05 V from that of the stack with no layer, for an unknown cause. So the zero of these shifts is unsure by about that much, and those from the blank were mostly more negative than the measured ones. This layer's mean shift is negative from the blank and positive from the stack with no layer, so the calculation doesn't show which way it moves a threshold.", "threshold_shift_of_all_cells_V": {"mean": -0.056, "standard_error": 0.079, "cells": 127, "mean_from_the_stack_with_no_layer": 0.21}, "r2SCAN": {"vacuum_step_hafnia_less_silica_eV": -0.894, "slab_gap_eV": 3.939, "highest_filled_state_shares": {"O": 0.95, "Si": 0.0, "Hf": 0.05, "Al": 0.0, "Te": 0.0}, "lowest_empty_state_shares": {"O": 0.43, "Si": 0.01, "Hf": 0.18, "Al": 0.01, "Te": 0.38}, "threshold_shift_V": -0.96, "largest_force_left_eV_per_angstrom": 0.115, "dopants": {"Al": {"effective_coordination_number": 4.63, "oxygen_bond_angstrom": 1.82, "share_of_its_oxygens_on_Si": 0.36, "share_of_its_oxygens_on_Hf": 0.68}, "Te": {"effective_coordination_number": 2.97, "oxygen_bond_angstrom": 1.88, "share_of_its_oxygens_on_Si": 0.17, "share_of_its_oxygens_on_Hf": 0.83}}, "Si_O_Si_bridges": 42, "oxygens_on_one_Si": 11, "O_O_bonds": 0}, "structure_from_the_learned_potentials": {"cell_angstrom": [10.5, 10.5, 29.0], "elements": "O O O O O O O O O O Si O O Si O Si O Si Si Si O O Si O Si Si O O O O O O O O O Si Si Si Si O O O O Si Si Si Si O O O O O O Si O Si Si Si O Si Si O O O Si O O O O O O O Hf O O Hf O O O Hf Hf O Hf O Hf Hf Hf Hf O Hf O O Hf O O O Hf Hf Hf O O O O O O O O O O O O Hf Hf O Hf Hf O O O Hf O O Hf O O O O O Hf O O O O O O Hf O O Hf O O O O Hf O Al Al Te O O O Te O Al O Al O O Al O O O O Al O", "tags": "000000101001100110010111001110000001011111110011010100101011101010111111111211222211112211212122112222211112221211221211111121212122122122112222111111111111111111111", "positions_angstrom": [[5.554, 1.892, 6.276], [6.562, 4.452, 5.768], [10.26, 9.547, 7.714], [0.335, 1.472, 8.832], [4.855, 10.169, 7.641], [3.696, 0.195, 5.3], [10.239, 5.53, 12.859], [0.95, 10.071, 5.387], [1.071, 8.011, 12.342], [6.982, 8.707, 7.742], [5.445, 3.518, 6.57], [3.473, 7.444, 13.901], [4.57, 0.704, 11.544], [2.313, 3.588, 6.204], [0.058, 5.784, 7.979], [3.424, 7.908, 9.607], [2.264, 5.763, 12.152], [0.138, 5.9, 6.365], [1.889, 1.726, 8.436], [9.641, 4.423, 15.68], [4.656, 7.613, 8.546], [2.137, 7.172, 8.98], [3.684, 6.72, 12.516], [8.09, 3.986, 9.753], [2.177, 0.62, 5.76], [10.296, 10.442, 9.042], [3.91, 3.889, 11.146], [2.125, 10.452, 12.002], [7.099, 1.713, 10.241], [8.821, 9.131, 5.683], [3.919, 3.954, 6.113], [5.776, 3.847, 8.16], [0.394, 7.495, 6.015], [2.238, 0.575, 7.369], [6.264, 9.827, 5.5], [5.626, 0.21, 12.699], [7.304, 8.705, 6.128], [3.192, 0.302, 10.809], [1.016, 6.021, 9.249], [3.108, 2.014, 18.279], [8.752, 10.397, 9.659], [5.958, 5.421, 10.116], [3.306, 9.514, 9.788], [2.343, 4.228, 11.258], [7.601, 5.665, 6.21], [6.919, 4.729, 8.964], [7.338, 0.121, 10.415], [5.061, 9.475, 13.481], [7.612, 5.646, 7.833], [3.816, 7.452, 11.101], [9.173, 5.46, 5.764], [10.051, 9.906, 12.896], [2.057, 3.175, 7.752], [10.387, 9.056, 6.171], [0.531, 9.655, 10.267], [5.102, 0.3, 6.156], [5.348, 4.644, 11.414], [5.566, 8.991, 8.506], [1.79, 4.701, 9.811], [0.754, 9.57, 11.889], [7.746, 2.99, 11.001], [7.103, 7.134, 5.673], [4.925, 5.685, 12.594], [1.957, 2.213, 5.338], [0.644, 6.506, 12.025], [1.336, 4.87, 5.854], [6.148, 9.635, 9.874], [6.505, 3.632, 11.894], [1.34, 3.338, 12.087], [0.114, 6.502, 10.495], [2.746, 1.527, 9.808], [7.108, 10.441, 12.039], [1.336, 9.824, 16.727], [9.934, 6.674, 18.175], [8.137, 7.124, 20.093], [1.39, 7.251, 22.168], [9.044, 2.842, 11.887], [8.238, 1.951, 20.132], [8.39, 5.885, 23.643], [10.14, 4.586, 23.272], [4.892, 2.002, 22.171], [4.892, 5.882, 23.64], [10.428, 5.337, 19.584], [8.523, 1.216, 17.994], [5.018, 8.374, 18.232], [9.263, 9.387, 14.662], [6.638, 9.835, 23.27], [6.643, 4.589, 23.27], [1.414, 1.468, 20.061], [6.82, 0.388, 19.557], [6.639, 8.362, 21.878], [2.932, 9.532, 18.232], [1.389, 2.0, 22.172], [8.117, 0.848, 15.306], [1.389, 8.691, 23.693], [8.388, 0.633, 23.647], [6.688, 5.579, 19.493], [8.636, 8.366, 18.625], [10.138, 9.836, 23.271], [3.141, 3.112, 21.886], [10.14, 3.112, 21.884], [8.387, 8.692, 23.69], [4.894, 3.442, 23.697], [6.586, 6.835, 17.894], [5.003, 9.815, 19.725], [1.865, 4.418, 19.062], [10.43, 0.288, 15.592], [4.887, 0.633, 23.642], [10.14, 8.362, 21.88], [3.14, 8.363, 21.88], [10.411, 9.486, 18.433], [8.39, 7.25, 22.165], [3.159, 5.886, 19.568], [5.71, 1.665, 16.732], [4.889, 7.25, 22.166], [3.141, 4.586, 23.273], [5.511, 5.719, 15.455], [1.391, 5.881, 23.641], [5.2, 8.356, 16.1], [4.911, 3.038, 18.177], [6.8, 3.731, 18.259], [1.416, 6.804, 20.083], [6.959, 7.181, 15.732], [0.641, 1.366, 17.6], [8.391, 3.443, 23.697], [8.483, 9.864, 20.049], [10.137, 5.833, 21.685], [8.602, 8.184, 16.559], [8.39, 2.0, 22.172], [5.09, 1.778, 19.879], [1.389, 3.44, 23.7], [3.132, 0.584, 21.686], [9.072, 3.276, 16.74], [3.14, 5.835, 21.686], [10.136, 0.584, 21.687], [3.337, 0.478, 19.562], [4.89, 8.69, 23.694], [6.637, 0.584, 21.686], [9.98, 0.702, 19.466], [6.828, 9.376, 18.177], [1.387, 0.632, 23.645], [6.642, 5.834, 21.683], [6.643, 3.113, 21.883], [3.138, 9.838, 23.271], [2.8, 9.786, 15.485], [9.554, 1.503, 16.535], [4.095, 8.901, 14.774], [3.702, 5.678, 15.945], [8.488, 4.687, 19.663], [10.278, 3.246, 19.024], [9.876, 3.432, 14.442], [6.733, 2.157, 15.227], [4.864, 7.132, 19.951], [10.246, 3.725, 12.779], [3.865, 4.002, 16.729], [1.444, 2.678, 18.618], [0.357, 8.252, 15.635], [3.621, 6.666, 17.651], [8.477, 3.132, 18.654], [5.724, 1.461, 13.787], [4.76, 4.591, 19.496], [7.695, 8.23, 14.231], [0.433, 5.293, 16.134], [10.012, 6.841, 16.398], [8.581, 5.724, 15.659]]}, "structure_after_r2SCAN": {"cell_angstrom": [10.5, 10.5, 29.0], "elements": "O O O O O O O O O O Si O O Si O Si O Si Si Si O O Si O Si Si O O O O O O O O O Si Si Si Si O O O O Si Si Si Si O O O O O O Si O Si Si Si O Si Si O O O Si O O O O O O O Hf O O Hf O O O Hf Hf O Hf O Hf Hf Hf Hf O Hf O O Hf O O O Hf Hf Hf O O O O O O O O O O O O Hf Hf O Hf Hf O O O Hf O O Hf O O O O O Hf O O O O O O Hf O O Hf O O O O Hf O Al Al Te O O O Te O Al O Al O O Al O O O O Al O", "tags": "000000101001100110010111001110000001011111110011010100101011101010111111111211222211112211212122112222211112221211221211111121212122122122112222111111111111111111111", "positions_angstrom": [[5.554, 1.892, 6.276], [6.562, 4.452, 5.768], [10.26, 9.547, 7.714], [0.335, 1.472, 8.832], [4.855, 10.169, 7.641], [3.696, 0.195, 5.3], [10.313, 5.451, 12.864], [0.95, 10.071, 5.387], [1.145, 7.951, 12.284], [6.982, 8.707, 7.742], [5.445, 3.518, 6.57], [3.52, 7.365, 13.888], [4.581, 0.679, 11.563], [2.313, 3.588, 6.204], [0.058, 5.784, 7.979], [3.43, 7.902, 9.606], [2.317, 5.71, 12.111], [0.138, 5.9, 6.365], [1.889, 1.726, 8.436], [9.804, 4.235, 15.604], [4.656, 7.613, 8.546], [2.124, 7.188, 8.992], [3.723, 6.678, 12.488], [8.096, 3.968, 9.724], [2.177, 0.62, 5.76], [10.296, 10.442, 9.042], [3.967, 3.859, 11.1], [2.133, 10.419, 11.979], [7.082, 1.705, 10.21], [8.821, 9.131, 5.683], [3.919, 3.954, 6.113], [5.776, 3.847, 8.16], [0.394, 7.495, 6.015], [2.238, 0.575, 7.369], [6.264, 9.827, 5.5], [5.662, 0.155, 12.686], [7.304, 8.705, 6.128], [3.21, 0.292, 10.806], [1.031, 6.007, 9.24], [3.318, 1.819, 18.2], [8.756, 10.413, 9.638], [5.985, 5.423, 10.12], [3.324, 9.507, 9.786], [2.401, 4.198, 11.195], [7.601, 5.665, 6.21], [6.919, 4.729, 8.964], [7.345, 0.117, 10.396], [5.152, 9.361, 13.416], [7.612, 5.646, 7.833], [3.849, 7.43, 11.087], [9.173, 5.46, 5.764], [10.072, 9.802, 12.845], [2.057, 3.175, 7.752], [10.387, 9.056, 6.171], [0.538, 9.619, 10.235], [5.102, 0.3, 6.156], [5.393, 4.616, 11.402], [5.566, 8.991, 8.506], [1.856, 4.702, 9.759], [0.786, 9.508, 11.848], [7.767, 2.964, 10.966], [7.103, 7.134, 5.673], [4.964, 5.646, 12.579], [1.957, 2.213, 5.338], [0.696, 6.44, 12.018], [1.336, 4.87, 5.854], [6.156, 9.63, 9.866], [6.549, 3.608, 11.883], [1.393, 3.286, 11.989], [0.126, 6.418, 10.505], [2.761, 1.517, 9.802], [7.14, 10.435, 12.012], [1.502, 9.637, 16.665], [10.146, 6.477, 18.083], [8.353, 6.929, 20.007], [1.618, 7.048, 22.085], [9.079, 2.792, 11.825], [8.466, 1.76, 20.049], [8.618, 5.682, 23.56], [10.368, 4.383, 23.189], [5.12, 1.798, 22.088], [5.12, 5.679, 23.557], [10.648, 5.141, 19.494], [8.737, 1.014, 17.917], [5.219, 8.192, 18.166], [9.379, 9.205, 14.628], [6.866, 9.631, 23.187], [6.871, 4.386, 23.188], [1.633, 1.277, 19.974], [7.035, 0.196, 19.47], [6.866, 8.159, 21.795], [3.123, 9.338, 18.174], [1.617, 1.797, 22.089], [8.252, 0.678, 15.245], [1.617, 8.488, 23.61], [8.616, 0.43, 23.564], [6.909, 5.384, 19.418], [8.838, 8.172, 18.546], [10.366, 9.633, 23.188], [3.369, 2.908, 21.803], [10.368, 2.909, 21.801], [8.615, 8.488, 23.607], [5.121, 3.239, 23.614], [6.787, 6.649, 17.824], [5.219, 9.626, 19.637], [2.086, 4.223, 18.982], [10.581, 0.086, 15.528], [5.114, 0.429, 23.559], [10.368, 8.158, 21.798], [3.368, 8.16, 21.797], [10.616, 9.284, 18.362], [8.617, 7.047, 22.082], [3.368, 5.697, 19.489], [5.909, 1.491, 16.671], [5.117, 7.047, 22.083], [3.369, 4.383, 23.19], [5.685, 5.502, 15.403], [1.619, 5.678, 23.558], [5.371, 8.172, 16.023], [5.109, 2.858, 18.117], [7.012, 3.535, 18.194], [1.632, 6.612, 19.998], [7.117, 6.987, 15.67], [0.848, 1.172, 17.507], [8.619, 3.24, 23.614], [8.691, 9.671, 19.96], [10.365, 5.63, 21.602], [8.786, 7.979, 16.477], [8.618, 1.796, 22.089], [5.307, 1.582, 19.79], [1.617, 3.236, 23.617], [3.36, 0.381, 21.603], [9.264, 3.086, 16.67], [3.368, 5.632, 21.603], [10.364, 0.38, 21.604], [3.549, 0.283, 19.482], [5.118, 8.487, 23.611], [6.865, 0.381, 21.603], [10.196, 0.508, 19.389], [7.037, 9.192, 18.087], [1.615, 0.428, 23.562], [6.87, 5.631, 21.6], [6.871, 2.91, 21.8], [3.366, 9.634, 23.188], [2.978, 9.682, 15.449], [9.737, 1.315, 16.455], [4.244, 8.772, 14.742], [3.881, 5.468, 15.882], [8.713, 4.499, 19.571], [10.497, 3.051, 18.931], [9.999, 3.256, 14.352], [6.909, 2.008, 15.179], [5.071, 6.946, 19.869], [10.312, 3.646, 12.7], [4.035, 3.82, 16.679], [1.661, 2.484, 18.53], [0.528, 8.064, 15.54], [3.813, 6.472, 17.558], [8.69, 2.942, 18.578], [5.786, 1.361, 13.812], [4.975, 4.409, 19.417], [7.804, 8.06, 14.175], [0.609, 5.101, 16.025], [10.196, 6.65, 16.305], [8.739, 5.522, 15.592]]}, "run_times": ["melt and quench of 2 cells with the learned potential PET-MAD, 64 runs (165 atoms): 1,908 to 4,987 s each on 4 vCPUs (AMD EPYC, Intel Xeon).", "r²SCAN relaxation, 128 runs (165 atoms): 108 to 736 s each on 16 vCPUs (AMD EPYC, Intel Xeon).", "HSE06 single point, 4 runs (165 atoms): 373 to 729 s each on 16 vCPUs (AMD EPYC, Intel Xeon)."]}